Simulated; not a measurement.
{"formula": "YbSe", "space_group": "Fm-3m", "property": "relaxed structure and ground state", "method": {"name": "r²SCAN+D4", "program": "dft", "in_general": "The crystal is relaxed with density functional theory in a plane-wave PAW code, using r²SCAN+D4, with spin. That is r²SCAN, a meta-GGA functional, with the D4 correction for dispersion forces. DFT starts from a learned potential's guess (PET-MAD or PET-OMat) where that lies near the starting structure, and from the starting structure too where the guess goes far. A few collinear magnetic orders are tried wherever a moment survives, and the relaxation keeps the starting symmetry unless such an order lowers it. All this is at 0 K, for perfectly ordered crystals, without zero-point energy, spin–orbit coupling or a Hubbard U. D4 adds an attraction between pairs of atoms, whose strength goes by their elements, their numbers of neighbours and their estimated charges, and a term for triples. For many elements the pairs' strength can change abruptly with the number of neighbours, which put steps of up to 40 meV per atom in the energies of their measured crystals as we scaled the cells. Such steps turned up with Be, Na, Mg, K, Ca, Cr, Mn, Fe, Co, Ni, Rb, Sr, Tc, Ru, Pd, In, Sn, Cs, Ba, Eu, Re, Os, Tl and Pb, though seldom with some of them. Smaller ones, of up to about 7 meV per atom, also turned up with some of the other elements, most often Mo and W.", "caveats": ["r²SCAN binds trivalent Yb too weakly, by about 0.6 eV for each Yb atom beyond its usual error, and divalent YbCl₂ by 0.4, in our tests against measurement."]}, "notes": ["r²SCAN binds trivalent Yb too weakly, by about 0.6 eV for each Yb atom beyond its usual error, and divalent YbCl₂ by 0.4, in our tests against measurement."], "caution": "Some of these results are doubtful; see the notes after them.", "structure": {"cell": {"a": 5.799}, "sites": [["Yb", "4a", 0, 0, 0], ["Se", "4b", 0.5, 0.5, 0.5]], "relaxed_in": "r²SCAN+D4", "starting_structure": "a measured one from the Crystallography Open Database", "before_relaxation": {"space_group": "Fm-3m", "cell": {"a": 5.867}, "sites": [["Yb", "4a", 0, 0, 0], ["Se", "4b", 0.5, 0.5, 0.5]]}}, "values": {"volume_Å3_per_atom": 24.38, "density_g_per_cm3": 8.58, "formation_energy_eV_per_atom": -2.289, "band_gap_eV": 0.0, "magnetic_order": "none"}, "measured": ["Measured at an unlisted temperature: a = 5.867 Å (Wyckoff, Crystal Structures, volume 1, 1963; COD 9008774). The relaxed volume is 3.4% smaller."], "notes_on_the_results": {"notes": ["Relaxed YbSe: space group Fm-3m, 2 atoms in the primitive cell, 24.38 Å³ per atom, 8.58 g/cm³", "Neighbours: Yb has 6 Se at 2.90 Å [YbSe₆ octahedron]. Se has 6 Yb at 2.90 Å.", "Formation energy: −2.289 eV per atom, from fcc Yb (space group Fm-3m) and trigonal Se (space group P3_121).", "Magnetism: no moments. No lower state came from starting with parallel spins.", "Band gap (r²SCAN+D4): none, as the valence and conduction bands overlap, by at least 0.15 eV. The density of states at the Fermi level, averaged over about 0.1 eV, is 0.45 per eV per atom. But r²SCAN puts ytterbium's filled 4f states too high, which often closes a gap. The electrons here nearly fill whole bands, so the real crystal may well be a semiconductor."], "on_the_method": {"caveats": ["The density of states at the Fermi level, averaged over about 0.1 eV, is 0.45 per eV per atom. But r²SCAN puts ytterbium's filled 4f states too high, which often closes a gap."]}}, "run_times": {"this_calculation": ["r²SCAN+D4 single point, 4 runs (2 atoms): from 2 s (10×10×10 k-mesh, light settings) to 5 s (10×10×10 k-mesh, spin-polarised, light settings) on 4 vCPUs (AMD EPYC), summing to 15 s.", "r²SCAN+D4 relaxation, 2 runs (2 atoms): 14 s (16×16×16 k-mesh, 4 steps) and 19 s (12×12×12 k-mesh, 7 steps) on 4 vCPUs (AMD EPYC).", "r²SCAN+D4 single point with band energies (2 atoms, 1,024 k-points, bands at 145 k-points): 5 s on 4 vCPUs (AMD EPYC).", "Together these used 3.5 vCPU-minutes."]}}